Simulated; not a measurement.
{"formula": "Co3IrSe8", "space_group": "C2/m", "property": "magnetic ground state among collinear orders", "method": {"name": "r²SCAN+rVV10", "program": "dft", "known_error": "On metals of V to Ni other than oxides and halides in our tests, it told rightly whether a magnet has a net moment or is an antiferromagnet in 82 of 96, made strong magnets' net moments 14% too large on average, and gave moments to 13 of 22 that have no magnetic order. Its competing phases and elements may have used any of our builds. Put on one zero, their energies agreed within 0.13 meV per atom in nine of ten, but about one magnetic run in fifty ended in another state."}, "notes": ["The values leave out spin–orbit coupling."], "values": {"magnetic_order": "none", "kind_of_order_is_decided_in_this_method": true, "net_moment_μB_per_formula_unit": 0.0}, "structure": {"cell": {"a": 10.288, "b": 7.029, "c": 7.972, "beta": 130.39}, "sites": [["Co", "2a", 0, 0, 0], ["Co", "4f", 0.25, 0.25, 0.5], ["Ir", "2b", 0, 0.5, 0], ["Se", "4i", 0.0471, 0, 0.3329], ["Se", "4i", 0.4511, 0, 0.6553], ["Se", "8j", 0.2116, 0.2414, 0.1727]], "relaxed_in": "r²SCAN+rVV10", "starting_structure": "a calculated one from the Alexandria database"}, "ground_state": {"method": "r²SCAN+rVV10", "program": "dft", "energy_above_hull_meV_per_atom": 75}, "notes_on_the_results": {"notes": ["No lower state came from starting with parallel or opposed spins."]}}